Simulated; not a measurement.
{"formula": "Sr2(SeO4)F2", "space_group": "C2/c", "property": "Seebeck coefficient against doping and temperature", "of": {"carriers": "holes"}, "method": {"name": "Boltzmann equation at a constant relaxation time, on HSE06's bands with spin–orbit coupling, as our own script fitted them to its levels and r²SCAN's", "program": "The DFT code and BoltzTraP2 26.3.1", "known_error": "In our only tests with gaps over 1 eV in r²SCAN, on three oxides and TiCoSb, whose gaps reach 2.2 eV, it fell short of all 14 measured coefficients, typically by a third."}, "notes": ["BoltzTraP2 interpolated the bands from 214 k-points that symmetry leaves distinct, and misses further points near the edges by about 1 meV.", "Each mass is that of one parabolic band with as many holes and the same conductivity or Seebeck coefficient.", "While one sign of carrier conducts, the coefficient depends on how the relaxation time changes with energy, and not on its length. The second set of values has scattering in proportion to the density of states, which in doped crystals missed measurements by more, nearly always falling short, and sometimes had the wrong sign.", "The highest power factor is sought among the dopings of 10¹⁷ to 10²¹ per cm³ that give the coefficient the carriers' own sign, and leave the Fermi level within 0.5 eV of the gap.", "Doping only moves the Fermi level in the static crystal's bands, which is crude at 10²¹ per cm³. Phonon drag and polarons are left out, and whether the crystal can be so doped or so heated isn't calculated.", "The remaining notes are on the crystal's structure and ground state.", "The gap in r²SCAN is typically 20 to 30% too narrow, by our tests."], "caution": "Some of these results are doubtful; see the notes after them.", "structure": {"cell": {"a": 13.871, "b": 4.566, "c": 8.744, "beta": 109.37}, "sites": [["Sr", "8f", 0.1635, 0.0221, 0.0796], ["Se", "4e", 0, 0.4562, 0.25], ["O", "8f", 0.0017, 0.2407, 0.4024], ["O", "8f", 0.1041, 0.343, 0.8021], ["F", "8f", 0.2452, 0.463, 0.6229]], "relaxed_in": "r²SCAN", "starting_structure": "a guess, made by putting other elements into another crystal's structure, and relaxing or resizing it with learned potentials"}, "values": {"net_doping_per_cm3": [1e+18, 1e+19, 1e+20, 1e+21], "seebeck_coefficient_microvolt_per_K": {"300 K": [669, 470, 272, 84], "600 K": [726, 527, 329, 132], "900 K": [758, 559, 361, 163]}, "seebeck_coefficient_with_scattering_by_density_of_states_microvolt_per_K": {"300 K": [659, 460, 262, 73], "600 K": [710, 511, 313, 112], "900 K": [736, 537, 338, 136]}, "seebeck_coefficient_by_axis_microvolt_per_K": {"best conducting": {"300 K": [668, 470, 272, 85], "600 K": [725, 527, 329, 131], "900 K": [756, 557, 359, 160]}, "second": {"300 K": [669, 471, 272, 83], "600 K": [725, 527, 328, 131], "900 K": [760, 562, 364, 167]}, "third": {"300 K": [696, 498, 309, 199], "600 K": [884, 688, 490, 288], "900 K": [909, 711, 511, 301]}}, "conductivity_over_relaxation_time_1e18_per_ohm_m_s": {"300 K": [0.0093, 0.093, 0.93, 8.5], "600 K": [0.0083, 0.083, 0.82, 7.5], "900 K": [0.0069, 0.069, 0.68, 6.1]}, "conductivity_over_relaxation_time_by_axis_1e18_per_ohm_m_s": {"best conducting": {"300 K": [0.018, 0.18, 1.8, 16], "600 K": [0.016, 0.16, 1.6, 15], "900 K": [0.013, 0.13, 1.3, 12]}, "second": {"300 K": [0.0099, 0.099, 0.98, 9.1], "600 K": [0.0088, 0.088, 0.87, 7.9], "900 K": [0.0073, 0.073, 0.72, 6.5]}, "third": {"300 K": [1.3e-05, 0.00013, 0.0012, 0.016], "600 K": [2.6e-05, 0.00027, 0.0027, 0.04], "900 K": [4.6e-05, 0.00046, 0.0047, 0.058]}}, "fermi_level_below_the_valence_band_top_eV": {"300 K": [-0.15, -0.09, -0.03, 0.07], "600 K": [-0.34, -0.22, -0.1, 0.05], "900 K": [-0.55, -0.37, -0.19, 0.02]}, "conductivity_mass_in_electron_masses": {"300 K": [3.0, 3.0, 3.0, 3.3], "600 K": [3.4, 3.4, 3.4, 3.7], "900 K": [4.1, 4.1, 4.1, 4.6]}, "seebeck_mass_in_electron_masses": {"300 K": [3.9, 3.9, 3.8, 3.0], "600 K": [3.0, 3.0, 3.0, 2.5], "900 K": [2.6, 2.6, 2.6, 2.3]}, "highest_power_factor_over_relaxation_time_1e10_W_per_m_K2_s": {"300 K": 8.7, "600 K": 14, "900 K": 17}, "doping_at_that_power_factor_per_cm3": {"300 K": 3e+20, "600 K": 6e+20, "900 K": 7e+20}, "seebeck_coefficient_at_that_power_factor_microvolt_per_K": {"300 K": 171, "600 K": 180, "900 K": 189}, "gap_of_these_bands_eV": 6.16}, "ground_state": {"method": "r²SCAN", "program": "dft", "energy_above_hull_meV_per_atom": 2, "magnetic_order": "none"}, "notes_on_the_results": {"notes": ["The bands are r²SCAN's, corrected by a fit to HSE06's own levels at 37 k-points. Near the edges the fit misses a point that is left out of it by about 2 meV, on average.", "The bands have a gap of 6.16 eV, against a gap of 4.85 eV in r²SCAN with spin–orbit coupling.", "Within 0.3 eV of their top, the valence bands have maxima at the zone-boundary point k = (0.5, 0.5, 0) (one valley). Here k is in the reciprocal axes of the conventional cell. Valleys with a barrier of under 15 meV between them count as one.", "The values without an axis are for grains of all orientations side by side. In so low a symmetry the axes are the conductivity's principal ones, which are found anew at each doping and temperature. It can conduct under 5% as well along the third as it does at best, so the coefficient there is of little use."]}, "run_times": {"this_property": ["r²SCAN+SOC single point with band energies, 6 runs (18 atoms, 36 k-points): from 12 s (bands at 6 k-points) to 43 s (bands at 86 k-points) on 16 vCPUs (AMD EPYC), summing to 2.7 min.", "Gaussian-process model of a hybrid's correction to the bands, 3 runs: 1 to 2 s each on 4 vCPUs (Intel Xeon), summing to 5 s.", "HSE06+SOC single point with band energies, 2 runs (18 atoms, 16 k-points, light settings): 1.9 min (bands at 12 k-points) and 2.4 min (bands at 18 k-points) on 16 vCPUs (AMD EPYC).", "BoltzTraP2, band interpolation and Boltzmann transport (18 atoms, 10 bands, 214 irreducible k-points): 5 s on 4 vCPUs (Intel Xeon).", "BoltzTraP2, band interpolation and search for valleys (18 atoms, 10 bands, 214 irreducible k-points): 3 s on 4 vCPUs (Intel Xeon).", "Together these used 1.9 vCPU-hours."]}}